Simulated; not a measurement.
{"formula": "Ti3CuO", "space_group": "Cmcm", "property": "orbital make-up of the electronic states", "method": {"name": "r²SCAN, with Löwdin's projections of the states", "program": "our DFT code", "known_error": "In our tests on 61 crystals, our DFT code and VASP agreed within 0.05 eV on a centre and 1 point on a share nine times in ten, but another choice of orbitals often changes a share by 10 to 60% of itself, and typically moves a centre by 0.1 eV, or by 0.3 for an early metal's d and 0.7 for a metal's p."}, "notes": ["Our DFT code projects the states on free atoms' orbitals, made orthogonal by Löwdin's method, and our own script averages over energy, so counts and shares are approximate.", "A shell's centre is the mean energy of the middle 80% of its filled states, over all its element's atoms, and its marks are the means around their 10% and 90% points. Its count includes its share of the bonds, so a formally empty shell has one too.", "What a shell has below the lowest energy that is counted, as in the 2s bands of N, O and F, is left out, so its count can be short.", "Energies are from the Fermi level, and states are counted down to −12 eV. A shell may have gaps between its marks, so its centre is a mean and needn't be a level. Weight in a distant band can pull a mark far out, and the centre too.", "Densities of states are of both spins, and are converged to about 5%, except beside narrow peaks and in dips. Those at the Fermi level are averaged over about 0.1 eV, so beside a steep edge they take in its tail.", "The rest of the states lies in shells that aren't named, such as most elements' outer s, or in no orbital, as between the atoms. Most metals' empty p shells aren't projected on, so their neighbours' counts and shares take in part of that weight.", "The remaining notes are on the crystal's structure and ground state.", "r²SCAN binds monovalent Cu in oxides too weakly against divalent Cu and the metal, by about 0.1 eV for each Cu atom in our test against measurement. So it makes Cu₂O unstable against CuO and Cu, though the real one is stable."], "values": {"filled_shells": {"Ti 3d": {"electrons_per_atom": 2.9, "centre_eV": -1.78, "lower_mark_eV": -6.1, "upper_mark_eV": -0.3}, "Cu 3d": {"electrons_per_atom": 9.6, "centre_eV": -3.73, "lower_mark_eV": -4.0, "upper_mark_eV": -2.9}, "O 2p": {"electrons_per_atom": 4.9, "centre_eV": -7.8, "lower_mark_eV": -8.3, "upper_mark_eV": -6.6}}, "states_at_the_fermi_level_per_eV_per_atom": 0.74, "mean_states_per_eV_per_atom_in_ranges_from_the_fermi_level": {"−1.5 to 0 eV": 0.8, "−0.3 to 0 eV": 0.73, "0 to 0.3 eV": 0.81, "0 to 1.5 eV": 0.83}, "shares_at_the_fermi_level_percent": {"Ti 3d": 83, "Cu 3d": 6, "O 2p": 1, "the rest": 11}, "states_at_the_fermi_level_per_eV_per_atom_of_its_element": {"Ti 3d": 1.02, "Cu 3d": 0.22, "O 2p": 0.025}}, "structure": {"cell": {"a": 3.067, "b": 10.353, "c": 8.171}, "sites": [["Ti", "4c", 0, 0.0478, 0.25], ["Ti", "8f", 0, 0.3702, 0.0493], ["Cu", "4c", 0, 0.7468, 0.25], ["O", "4a", 0, 0, 0]], "relaxed_in": "r²SCAN", "starting_structure": "a calculated one, made by putting other elements into a structure from the Materials Project or the Crystallography Open Database and relaxing it with the learned potential PET-OMat"}, "ground_state": {"method": "r²SCAN", "program": "our DFT code", "energy_above_hull_meV_per_atom": 27, "magnetic_order": "none"}, "notes_on_the_results": {"notes": ["Within 1.5 eV of the Fermi level the density of states, per eV and atom and averaged over about 0.1 eV, is highest (1.12) at −1.35 eV. Within 1.5 eV of the Fermi level it is lowest (0.56) at −0.65 eV."]}, "run_times": {"this_property": ["Our DFT code, r²SCAN single point with density of states (10 atoms, 720 k-points, 3,872-point k-mesh for the density of states): 31 s on 16 vCPUs (AMD EPYC)."]}}